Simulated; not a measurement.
{"step": "Ti(C2H5)CpCl2* → Ti(C2H4)CpCl2* + H*", "abbreviations": {"Cp": "cyclopentadienyl, C5H5"}, "face": "γ-TiAl(110)", "about": "Part of a network of reactions for the thermal atomic layer deposition of TiAl on itself. The slab was cut from the crystal at rev-vdW-DF2's lattice (a = 2.808, c = 4.064 Å), and is 8.4 Å thick, with its lowest 57% of atoms held and Al outermost. Its indices are those of the usual four-atom cell, whose a is √2 times that one. In rev-vdW-DF2 it had the lowest surface energy, by only 1 to 3%, of 8 endings of 5 low-index faces that aren't polar, each in its smallest cell, at chemical potentials midway between those of the film's equilibria with its two neighbouring solids. In rev-vdW-DF2's tests of this slab with Cl, CO and an adatom, a finer k-mesh than the energies' moved an energy of adsorption by up to 0.02 eV (1.3%), a wider cell (where the site was the same) by 0.02 eV (1.4%), and more held layers by 0.09 eV (6.0%), where the percentages are of those energies' mean size. The film is taken to be this form of the crystal, though it may grow in another, or be amorphous. The clean slab has no moment in rev-vdW-DF2, but r²SCAN+rVV10 has a magnetic state that is 5 meV an atom lower, which isn't used.", "method": "Plane-wave PAW DFT in our DFT code. rev-vdW-DF2 made the structures and vibrations, from starts that learned potentials proposed, and r²SCAN+rVV10, optB88-vdW and RPBE are single points on those structures. optB88-vdW is close kin to rev-vdW-DF2, so their agreement shows little, and RPBE has no dispersion, so it binds large fragments too weakly. A star marks what is adsorbed. Each fragment is alone in its cell on a clean face, where a film that grows is crowded and rough. Energies are electronic, with no zero-point energy unless they say so. The slab is Al64Ti48, with its lowest 64 atoms held, in a cell of 1.83 nm² by 27.5 Å, with a dipole correction. Its k-mesh is 2×2 shifted for structures and 2×2 shifted for energies, which are extrapolated from a Gaussian smearing of 0.2 eV. Each energy had a search for lower electronic states. rev-vdW-DF2's also tested for a magnet, and the other methods have spin only where it found one. Wavenumbers are with the slab held still, so by the reduced mass the stretch of a bond to one of its atoms is too low, by up to about half where that atom is much the lighter. Reactants and products are each at their lowest found, and apart, from runs that aren't among those timed here. Atoms count as bonded within 1.22 times the sum of their covalent radii plus 0.1 Å, and hollows of different stacking aren't told apart.", "search": "The learned potential PET-MAD began 18 scans and 40 guesses with the bonds half made, and refined the lowest, which it also tried at 24 other places. Another learned potential climbed from 32 copies of the lowest tops. A second search began from a low pose of Ti(C2H5)CpCl2* that DFT had relaxed, and DFT also tried pulling that apart. DFT tried 2 of the lowest paths, and a lower one may exist. Moves between sites and conformers are taken to be faster than the step. One calculator jumped between all these structures, which is the likely cause of any warning on its trajectory's energy.", "known_errors": ["Against 15 barriers of small molecules on Ru, Rh, Ir and NiAl, derived from measurements (three are those of functionals that match molecular beams, one of them RPBE), the mean absolute error was 0.41 eV (46% of the mean size) in rev-vdW-DF2, 0.50 (55%) in r²SCAN+rVV10, 0.35 (39%) in optB88-vdW and 0.16 (18%) in RPBE. On average rev-vdW-DF2 put the 7 from the gas 0.56 eV (77%) too low, the 5 splittings on the surface 0.29 eV (31%) too low and the 3 recombinations 0.28 eV (22%) too high. In rev-vdW-DF2, 29 differences between them of over 0.2 eV (0.87 on average) were 58% off, and 86% had the right sign. So rev-vdW-DF2 missed our pass mark (0.2 eV and 25%, with differences under 50% off and 85% right in sign). RPBE met it. Trends between faces are barely tested. No measured case had a halogen, a precursor or a large ligand, or was on Mo or a silicide.", "In all 26 whole reactions that were checked against tabulated enthalpies (of metal halides, carbonyls and RuO₄), all four methods put the way from the gaseous precursor to the film too far uphill, by a mean 1.6 to 1.9 eV a molecule (47% to 57% of the mean size). Their spread doesn't show this error, and how it's shared among the steps is unknown.", "A random 162 steps were searched again on PET-MAD alone, about three times as hard and from another seed. In rev-vdW-DF2 its top was over 0.1 eV lower (about 14% of a typical barrier) in 24, and that much higher in 11. Only 10 of the lower ones were converged saddles that lead to the products, and those were at most 0.5 eV lower.", "As a test of the program alone, VASP made r²SCAN+rVV10 single points on the same structures for 1099 steps of smaller fragments without spin. Its barriers differed from our DFT code's by a mean 0.004 eV (0.6% of their mean size), and by at most 0.03."], "outcome": "The top is a saddle that was converged on DFT's forces, with a negative curvature along its mode. DFT relaxations from its two sides gave the structures before and after it. Those could stop at 0.05 eV/Å, so either may be a shelf and no true minimum.", "top_above_the_reactants_eV": {"rev-vdW-DF2": 0.98, "r²SCAN+rVV10": 1.06, "optB88-vdW": 0.99, "RPBE": 0.91, "range": "0.15 eV, 15% of their mean size (0.08 eV without RPBE)"}, "reaction_energy_eV": {"rev-vdW-DF2": 0.17, "r²SCAN+rVV10": 0.13, "optB88-vdW": 0.18, "RPBE": 0.26, "range": "0.13 eV, 70% of their mean size (0.05 eV without RPBE)", "signs": "agree"}, "rates": {"about": "By transition-state theory, at kT/h over the highest in free energy of the top and the two sides, with no tunnelling, diffusion or count of equivalent paths. Where two fragments meet, a constant is per site, and is to be multiplied by both coverages. The adsorbate's atoms vibrate harmonically on a rigid slab, with imaginary modes and those under 50 cm⁻¹ raised to that, which understates the entropy of what is loosely bound.", "°C": [200, 300, 400], "forward": {"rev-vdW-DF2_zero_point_change_to_the_top_eV": -0.07, "rev-vdW-DF2_prefactor_over_the_top_at_300_°C_per_s": "2.2e+12", "log10_rate_constant_per_s": {"rev-vdW-DF2": [2.6, 4.3, 5.5], "r²SCAN+rVV10": [1.8, 3.6, 4.9], "optB88-vdW": [2.6, 4.3, 5.5], "RPBE": [3.3, 4.9, 6.0], "range": [1.5, 1.3, 1.1], "range_without_RPBE": [0.8, 0.7, 0.6]}}, "backward": {"rev-vdW-DF2_zero_point_change_to_the_top_eV": 0.04, "rev-vdW-DF2_prefactor_over_the_top_at_300_°C_per_s": "7.9e+12", "log10_rate_constant_per_s": {"rev-vdW-DF2": [3.8, 5.4, 6.5], "r²SCAN+rVV10": [2.6, 4.4, 5.7], "optB88-vdW": [3.9, 5.5, 6.6], "RPBE": [5.5, 6.8, 7.7], "range": [2.9, 2.4, 2.0], "range_without_RPBE": [1.3, 1.1, 0.9]}}}, "in_rev-vdW-DF2": {"apart": {"Ti(C2H5)CpCl2*": "Ti to 4 Al and 1 Ti; C to 1 Al (×2); Cl to 1 Al (×2)", "Ti(C2H4)CpCl2*": "Ti to 4 Al and 1 Ti; C to 1 Al (×3); Cl to 1 Al (×2)", "H*": "H to 1 Al and 2 Ti"}, "along_the_path": {"before": {"eV_against_the_top_on_the_structures_mesh": -0.59, "parting_C5–H8_Å": 1.15, "bonded": "Cl to 1 Al (×2)"}, "top": {"eV_against_the_top_on_the_structures_mesh": 0.0, "parting_C5–H8_Å": 1.75, "bonded": "Ti to 1 Al; Cl to 1 Al (×2)"}, "after": {"eV_against_the_top_on_the_structures_mesh": -0.17, "parting_C5–H8_Å": 2.57, "bonded": "Ti to 1 Al; H to 1 Ti; Cl to 1 Al (×2)"}}, "at_the_top": {"bonds_to_the_slab_Å": {"Ti1–Al(s)": [2.92], "Cl19–Al(s)": [2.3], "Cl20–Al(s)": [2.32]}, "own_bonds_Å": {"Ti1–C2": 2.29, "Ti1–C5": 2.42, "C2–C5": 1.4, "Ti1–H8": 1.88, "Ti1–C9": 2.42, "Ti1–C11": 2.4, "C9–C11": 1.41, "Ti1–C13": 2.38, "C11–C13": 1.42, "Ti1–C15": 2.38, "C13–C15": 1.42, "Ti1–C17": 2.4, "C9–C17": 1.42, "C15–C17": 1.43, "Ti1–Cl19": 2.57, "Ti1–Cl20": 2.62}, "bader_charge_e": -1.08, "bader_charges_e": {"Ti1": 1.5, "C2": -0.21, "C5": -0.13, "C9": -0.12, "C11": -0.11, "C13": -0.12, "C15": -0.15, "C17": -0.21, "Cl19": -0.79, "Cl20": -0.8}, "work_function_eV": {"clean": 4.27, "with_it": 3.95}, "moment_of_the_cell_μB": 0.17, "largest_move_of_a_slab_atom_Å": 0.22, "wavenumbers_cm-1": "733i 41 49 53 80 80 121 147 157 165 174 202 216 236 244 273 285 297 330 359 444 573 585 593 744 793 807 817 827 832 835 854 890 909 971 990 1004 1014 1057 1062 1127 1186 1212 1251 1251 1359 1369 1383 1426 1429 1463 2952 3041 3081 3090 3114 3129 3144 3155 3166", "structure_Å": "Ti1 0.00 0.00 2.53; C2 -0.53 1.73 3.93; H3 -1.41 1.42 4.50; H4 0.37 1.95 4.51; C5 -0.70 2.31 2.67; H6 0.07 3.01 2.32; H7 -1.71 2.49 2.27; H8 -0.40 1.32 1.26; C9 -0.64 -1.93 3.83; H10 -1.68 -2.25 3.89; C11 0.00 -1.03 4.70; H12 -0.45 -0.54 5.56; C13 1.35 -0.90 4.28; H14 2.10 -0.26 4.73; C15 1.53 -1.71 3.14; H16 2.45 -1.80 2.56; C17 0.29 -2.36 2.85; H18 0.13 -3.16 2.13; Cl19 -2.57 -0.11 2.45; Cl20 2.23 1.37 2.44; Al(s) -0.08 -1.57 0.08; Al(s) -2.45 0.08 0.15; Al(s) 2.31 1.79 0.16"}}, "notes": ["Whatever has over nine atoms other than H is in a wider cell than the rest. Each energy is taken against its own cell's clean slab."], "doubts": ["Some of these results are doubtful; see the notes after them."], "notes_on_the_results": {"doubts": ["The top has a moment, but r²SCAN+rVV10 would make the whole slab a magnet. So that method ran without spin, and its energy includes rev-vdW-DF2's change with spin, of 0.00 eV.", "The top has a moment in RPBE that differs from rev-vdW-DF2's by over 2 μB, so that energy may include the slab's own magnetism."]}, "run_times": ["a search for a fragment's poses with the learned potential PET-MAD (132 atoms): 1,489 s on 16 vCPUs (AMD EPYC).", "a search for a step's saddles with the learned potential PET-MAD, 2 runs (132 atoms): 1,777 to 2,835 s each on 16 vCPUs (AMD EPYC, Intel Xeon).", "rev-vdW-DF2 search for a saddle and its ends in our DFT code, with the learned potential PET-MAD choosing the steps, 3 runs (132 atoms): 2,359 to 11,463 s each on 16 vCPUs (AMD EPYC, Intel Xeon).", "rev-vdW-DF2 relaxation of a slab in our DFT code (112 atoms): 58 s on 16 vCPUs (AMD EPYC).", "rev-vdW-DF2 single point on a slab in our DFT code, with a search for lower electronic states, 4 runs (112 to 132 atoms): 32 to 1,469 s each on 16 vCPUs (AMD EPYC, Intel Xeon).", "r²SCAN+rVV10 single point on a slab in our DFT code, with a search for lower electronic states, 2 runs (112 to 132 atoms): 96 to 160 s each on 16 vCPUs (AMD EPYC).", "optB88-vdW single point on a slab in our DFT code, with a search for lower electronic states, 2 runs (112 to 132 atoms): 53 to 379 s each on 16 vCPUs (AMD EPYC).", "RPBE single point on a slab in our DFT code, with a search for lower electronic states, 2 runs (112 to 132 atoms): 35 to 725 s each on 16 vCPUs (AMD EPYC).", "searches for saddles and their ends with a learned potential, and not DFT (132 atoms): 22 s on one shared H100.", "rev-vdW-DF2 force constants of an adsorbate by finite differences in our DFT code, 4 runs (132 atoms): 1,688 to 5,487 s each on 16 vCPUs (AMD EPYC, Intel Xeon)."]}